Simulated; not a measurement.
{"formula": "MgFe2O4", "space_group": "C2/m", "property": "altermagnetism and spin splitting", "method": {"name": "r²SCAN+U (U = 2.5 eV on Fe)", "program": "dft", "known_error": "Its classing of a given order agreed with a second analysis for all 137 antiferromagnets in our tests, so it is as sure as the calculated order and structure."}, "notes": ["The remaining notes are on the crystal's structure and ground state.", "In our tests on oxides, the gap in r²SCAN with a U missed measured ones by 0.5 eV on average, and was about as often too wide as too narrow.", "r²SCAN+U can choose the wrong magnetic order, or give one to a crystal that really has none."], "caution": "The crystal's structure or ground state is in some doubt; see the notes after the results.", "values": {"is_altermagnet": false, "largest_spin_moment_within_a_sphere_μB": 3.87}, "measured": ["Measured on MgFe2O4 (spinel, Fd-3m): ordered moment 2.48 μB (for Fe, Fe3+ on octahedral B site, 14 mol% Mg on A sites, neutron diffraction)."], "structure": {"cell": {"a": 10.798, "b": 2.986, "c": 5.079, "beta": 116.66}, "sites": [["Mg", "2a", 0, 0, 0], ["Fe", "4i", 0.2904, 0, 0.2933], ["O", "4i", 0.1333, 0, 0.4452], ["O", "4i", 0.3611, 0, 0.0053]], "relaxed_in": "r²SCAN+U (U = 2.5 eV on Fe)", "starting_structure": "a calculated one from the Alexandria database"}, "ground_state": {"method": "r²SCAN+U", "program": "dft", "energy_above_hull_meV_per_atom": 101, "magnetic_order": "antiferromagnetic"}, "notes_on_the_results": {"notes": ["In the calculated order, spins are opposed in all of the Fe–Fe pairs at 2.99 Å and in half at 3.01 Å. The real crystal's pattern can be another.", "It isn't an altermagnet, since a translation takes one spin's atoms to the other's, which makes the two spins' bands the same at every k-point. None of the orders that were searched is one.", "The remaining notes are on the crystal's structure and ground state.", "The crystal lies 101 meV per atom above another structure of this formula, one from the Materials Project in space group P4_122.", "In its magnetic order, a distortion strains the crystal by up to 0.2% and shifts atoms by up to 0.01 Å, which is averaged out in the structure that is given."]}}